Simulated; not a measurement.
{"formula": "MnNi6Ga", "space_group": "P4/mmm", "property": "relaxed structure and formation energy", "method": {"name": "r²SCAN", "program": "dft", "known_error": "On magnetic metals in our tests, it missed measured formation enthalpies by 0.08 eV per atom and volumes by 2% on average. Its competing phases and elements may have used any of our builds. Put on one zero, their energies agreed within 0.13 meV per atom in nine of ten, but about one magnetic run in fifty ended in another state."}, "notes": ["A learned potential took the relaxation's first steps, and DFT finished it. No distortion of lower symmetry was looked for, except any that an order of spins or orbitals brings, so the crystal may be unstable against one.", "The hull is built from a list of measured and predicted phases of these elements, in the same method. Most of those were relaxed by a learned potential and then loosely by DFT, which in a few left the potential's cell as it was.", "In our tests the cohesive energies of 22 transition metals missed by 0.4 eV per atom on average, and a compound carries its elements' errors in proportion.", "The states at the Fermi level are averaged over about 0.1 eV.", "A label such as Ni1 counts that element's sites, in the structure's order.", "The formation energy is relative to antiferromagnetic δ-Mn (lower in r²SCAN than its usual form), ferromagnetic fcc Ni and α-Ga.", "Our list of phases has no other structure of this formula, so none was compared.", "r²SCAN can give a metal moments that are too large, or that the real one lacks, and can choose the wrong order."], "structure": {"cell": {"a": 3.556, "c": 7.036}, "sites": [["Mn", "1a", 0, 0, 0], ["Ni", "1c", 0.5, 0.5, 0], ["Ni", "1d", 0.5, 0.5, 0.5], ["Ni", "4i", 0, 0.5, 0.2512], ["Ga", "1b", 0, 0, 0.5]], "relaxed_in": "r²SCAN", "before_relaxation": {"source": "a calculated one from the Alexandria database", "space_group": "P4/mmm", "cell": {"a": 3.586, "c": 7.099}, "sites": [["Mn", "1a", 0, 0, 0], ["Ni", "1c", 0.5, 0.5, 0], ["Ni", "1d", 0.5, 0.5, 0.5], ["Ni", "4i", 0, 0.5, 0.2492], ["Ga", "1b", 0, 0, 0.5]]}}, "values": {"formation_energy_eV_per_atom": -0.236, "energy_above_hull_meV_per_atom": 4, "cohesive_energy_eV_per_atom": 4.48, "band_gap_eV": 0.0, "states_at_fermi_level_per_eV_per_atom": 0.5, "unenhanced_sommerfeld_coefficient_mJ_per_K2_per_mol_of_atoms": 1.17, "density_g_per_cm3": 8.9, "volume_Å3_per_atom": 11.12, "magnetic_order": "ferromagnetic", "kind_of_order_is_decided_in_this_method": true, "net_moment_μB_per_formula_unit": 6.53, "dimensions_of_bonding": 3, "is_polar": false, "nearest_neighbours_Å": {"Ni–Ga": 2.5, "Ni–Ni": 2.5, "Mn–Ni": 2.51}, "neighbours": {"Mn": "12 Ni at 2.51 Å [cuboctahedron]", "Ni1": "8 Ni at 2.51 Å and 4 Mn at 2.51 Å [cuboctahedron]", "Ni2": "8 Ni at 2.50 Å and 4 Ga at 2.51 Å [cuboctahedron]", "Ni3": "8 Ni (2 at 2.50 and 6 at 2.51 Å), 2 Ga at 2.50 Å and 2 Mn at 2.51 Å [cuboctahedron]", "Ga": "12 Ni (8 at 2.50 and 4 at 2.51 Å) [cuboctahedron]"}, "shortest_distances_of_other_pairs_Å": {"Mn–Ga": 3.52, "Mn–Mn": 3.56, "Ga–Ga": 3.56}, "lowest_mixture_of_other_formulas": [{"formula": "Ni3Ga", "space_group": "Pm-3m", "share_of_atoms": 0.5, "formation_energy_eV_per_atom": -0.278, "structure_is_from": "the Materials Project"}, {"formula": "MnNi3", "space_group": "Pm-3m", "share_of_atoms": 0.5, "formation_energy_eV_per_atom": -0.203, "structure_is_from": "the Materials Project"}], "energy_above_that_mixture_meV_per_atom": 4}, "notes_on_the_results": {"notes": ["The relaxed crystal is itself among the listed phases, one built by analogy with a form of VNi₆Ga."]}, "run_times": {"relaxation_and_ground_state": ["The learned potential PET-OMat, first guess at the structure, which DFT may not use (8 atoms): 9 s on 4 vCPUs (AMD EPYC).", "r²SCAN single point, 10 runs (spin-polarised): from 10 s (8 atoms, 100 k-points) to 62 s (16 atoms, 192 k-points, light settings) on 4 vCPUs (Intel Xeon), summing to 5.4 min.", "r²SCAN single point, 3 runs (spin-polarised): from 27 s (16 atoms, 484 k-points) to 88 s (32 atoms, 242 k-points) on 16 vCPUs (Intel Xeon), summing to 2.6 min.", "r²SCAN relaxation, 3 runs (spin-polarised): from 15 s (8 atoms, 432 k-points, 5 steps) to 59 s (32 atoms, 128 k-points, 7 steps) on 16 vCPUs, summing to 1.8 min.", "r²SCAN single point, 2 runs (16 atoms, spin-polarised, light settings): 21 s (250 k-points) and 22 s (192 k-points) on 16 vCPUs (Intel Xeon).", "r²SCAN single point, 2 runs (32 atoms, 242 k-points, spin-polarised): 9.5 to 19 min each on 32 vCPUs (Intel Xeon).", "r²SCAN relaxation (32 atoms, 128 k-points, spin-polarised, 4 steps): 38 min on 32 vCPUs (Intel Xeon).", "r²SCAN single point with band energies (8 atoms, 968 k-points, bands at 233 k-points, spin-polarised): 18 s on 16 vCPUs (Intel Xeon).", "Together these used 37 vCPU-hours."]}}